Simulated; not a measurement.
{"formula": "AgPtF5", "space_group": "C2/c", "property": "band gap", "method": {"name": "HSE06, without phonons or spin–orbit coupling, but for the values that name the coupling", "program": "dft", "known_error": "We have no test on such crystals, and in our tests on nine compounds of Pd, Pt or Ir without moments, none an oxide, fluoride or chloride, HSE06 missed the measured gap by 0.3 eV on average, either way."}, "notes": ["The change that spin–orbit coupling makes to the gap is from HSE06 made self-consistent with it.", "Coordinates of k are in the reciprocal axes of the conventional cell."], "caution": "The crystal's structure or ground state is in some doubt; see the notes after the results.", "structure": {"cell": {"a": 8.794, "b": 6.916, "c": 7.438, "beta": 110.83}, "sites": [["Ag", "4e", 0, 0.47, 0.25], ["Pt", "4a", 0, 0, 0], ["F", "4e", 0, 0.101, 0.25], ["F", "8f", 0.054, 0.2693, 0.9735], ["F", "8f", 0.2276, 0.0725, 0.6236]], "relaxed_in": "r²SCAN", "starting_structure": "a calculated one from the Alexandria database"}, "values": {"band_gap_eV": 1.34, "gap_type": "direct", "valence_top_at": "zone-boundary point k = (1, 0, 0)", "conduction_bottom_at": "zone-boundary point k = (1, 0, 0)", "least_direct_gap_eV": 1.34, "band_gap_with_spin_orbit_eV": 1.41, "least_direct_gap_with_spin_orbit_eV": 1.41}, "ground_state": {"method": "r²SCAN", "program": "dft", "energy_above_hull_meV_per_atom": 33, "band_gap_eV": 0.42, "band_gap_with_spin_orbit_eV": 0.46, "magnetic_order": "none"}, "notes_on_the_results": {"notes": ["The valence bands are as high at a point near k = (0, 0.8, 0), to within 0.01 eV.", "The remaining notes are on the crystal's structure and ground state.", "The crystal lies 33 meV per atom above another structure of this formula, one built by analogy with a form of AgGeF₅, in space group C2/c too but with its atoms arranged differently."]}, "run_times": {"this_property": ["HSE06 single point with band energies, 2 runs (14 atoms): 12 s (18 k-points, bands at 4 k-points) and 27 s (75 k-points, bands at 8 k-points) on 16 vCPUs (AMD EPYC).", "HSE06+SOC single point with band energies (14 atoms, 18 k-points, bands at 4 k-points): 84 s on 16 vCPUs (AMD EPYC).", "Together these used 33 vCPU-minutes."]}}